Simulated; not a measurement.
{"material": "amorphous AlN", "defect": "electrons trapped by the film itself, singly and as a closed-shell pair", "method": "These results are calculated by density functional theory, in the hybrid HSE06 unless a key names another functional. The film is modelled by 6 periodic cells, with no surface, which were chosen from 12 for a low energy and a wide gap. First the learned potential PET-MAD-S 1.6 quenched them from the melt at about 100 K/ps, with springs to keep hot anions from pairing. r²SCAN then aged each by keeping whichever of over 100 local disturbances lowered it, and r²SCAN+rVV10 relaxed it to zero stress. Plain r²SCAN then relaxed its atoms once more. Each site is one cell, with the deepest trap that was found in it at each charge. A pair can lie elsewhere than a single carrier, or switch several bonds, so U needn't be one trap's. Our plane-wave PAW DFT code relaxed each charge at fixed volume and spin, first in r²SCAN (500 eV) from distorted starts and from the neighbouring charges' structures, and then in HSE06 (450 eV) from the best of those, at the k-point (¼, ¼, ¼), with Γ too for the band edges. Spin–orbit coupling and zero-point motion are left out. Charged cells have Kumagai and Oba's correction, and vertical levels that of Gake et al., both in our own code, with the film's dielectric constants from perturbation theory in r²SCAN, at Γ in one to three of its cells.", "known_error": "In our tests, mostly on vacancies, H and main-group guests in oxides and nitrides, a site's thermodynamic level in HSE06 moved by 0.05 eV in VASP at the same structures (root mean square), by 0.2 in a cell four times as large, and by 0.2 with 60% more starts, which moved a mean of six sites by 0.1. Most hardly moved, and a few by 1 eV or more. Those starts moved HSE06's vertical levels by 0.4 eV, and formation energies in both HSE06 and r²SCAN by 0.2, apart from two sites in Si₃N₄. Where we compared them, HSE06's gaps of such cells lay from about 1.5 eV under measured ones (SiO₂ and AlN) to about 1 over (Nb₂O₅), so whether a level near an edge is in a real film's gap isn't settled.", "check_against_measurements": "We found no measured level of an identified defect in an amorphous nitride. In HSE06, eleven vertical levels in amorphous oxides were 0.9 eV from measured absorption, photoemission and detrapping energies (root mean square), which misses our bar of 0.6, though an absorption also has the attraction that these leave out. The error in a change was 1.2 eV, against 2.1 for predicting none. HSE06's thermodynamic levels in two silicate glasses failed against redox potentials in melts: under 80% of pairs were in order, and changes were worse than predicting none. A melt compensates each charge and these cells don't, and the errors follow the defect's charge, by about 1 eV for each unit.", "definitions": "A level is the Fermi level at which two relaxed charges are equal in energy, whatever barrier lies between them. A vertical level keeps the atoms of its first charge, and has no attraction between electron and hole. Each method's edges are its own highest filled and lowest empty levels of the same cell with nothing added. They can be tail states, and they and the film's own traps can lie on the miscoordinated atoms that a fast quench leaves. U is the level at which a charge gains an electron less that at which it loses one. A carrier counts as spread if under about half of it lies in a sphere of 15 atoms' volume. So small a cell can't hold a shallow, hydrogen-like state. A state with no unpaired electron is spin-restricted. Each method has its own state of each charge, which is the lowest that it found, except that one with a spread carrier has to be 0.7 eV lower to count. Charges that weren't tried can be lower, as the film itself can trap further carriers. A bond is any contact within 0.45 Å of the covalent radii's sum that no third atom bridges at over 80°. An atom's spin or share is that in its Voronoi cell.", "charges_tried": ["0", "−1", "−2"], "site": "1 of 6", "the_host_cells_atoms_by_number_of_bonds_in_r2scan": {"Al": {"3": 3, "4": 49, "5": 2}, "N": {"3": 2, "4": 51, "5": 1}}, "structure_before_relaxing_made_from_the_r2scan_host": {"lattice_angstrom": [[10.972, -0.127, -0.09], [-0.129, 10.337, -0.141], [-0.092, -0.14, 10.443]], "positions_angstrom": {"Al1": [5.47, 5.63, 4.34], "Al2": [7.01, 1.34, 4.86], "Al3": [6.74, 2.03, 1.72], "Al4": [10.19, 6.32, 4.29], "Al5": [3.84, 8.6, 9.27], "Al6": [10.75, 4.83, 9.37], "Al7": [0.8, 8.57, 9.4], "Al8": [9.38, 4.44, 1.67], "Al9": [1.65, 6.93, 5.14], "Al10": [2.84, 5.23, 2.66], "Al11": [7.05, 6.81, 0.55], "Al12": [7.99, 4.62, 7.83], "Al13": [0.64, 9.15, 3.95], "Al14": [5.4, 4.92, 1.94], "Al15": [9.89, 7.21, 7.39], "Al16": [7.62, 1.52, 7.86], "Al17": [5.3, 0.27, 7.46], "Al18": [8.82, 9.22, 3.79], "Al19": [3.38, 9.88, 4.87], "Al20": [5.1, 5.78, 8.97], "Al21": [0.51, 3.76, 3.93], "Al22": [2.85, 6.71, 0.05], "Al23": [0.71, 2.56, 0.64], "Al24": [5.67, 0.58, 10.02], "Al25": [2.01, 1.23, 3.03], "Al26": [10.78, 9.93, 0.9], "Al27": [3.81, 2.55, 0.87], "Al28": [4.61, 7.52, 6.63], "Al29": [10.83, 4.55, 6.49], "Al30": [7.0, 8.49, 8.48], "Al31": [8.34, 4.03, 4.35], "Al32": [1.98, 2.13, 6.27], "Al33": [9.34, 7.15, -0.18], "Al34": [4.79, 7.89, 2.25], "Al35": [5.08, 0.34, 2.57], "Al36": [6.36, 3.67, 9.68], "Al37": [7.57, 9.3, 1.2], "Al38": [2.52, 3.76, 8.76], "Al39": [2.58, 9.75, 1.14], "Al40": [0.64, 7.19, 1.79], "Al41": [4.37, 2.76, 3.86], "Al42": [7.81, 6.54, 2.83], "Al43": [3.14, 4.66, 5.68], "Al44": [10.6, 0.41, 8.47], "Al45": [9.1, 2.41, 10.29], "Al46": [0.74, 9.64, 6.51], "Al47": [8.67, 9.6, 6.28], "Al48": [2.26, 6.15, 7.94], "Al49": [7.73, 6.75, 5.73], "Al50": [2.4, 0.83, 9.16], "Al51": [5.85, 8.85, 4.79], "Al52": [9.99, 1.54, 5.62], "Al53": [9.47, 1.6, 2.7], "Al54": [5.18, 3.38, 6.76], "N55": [8.71, 6.1, 1.23], "N56": [3.77, 8.3, 0.71], "N57": [3.51, 0.99, 1.84], "N58": [4.13, 0.13, 9.01], "N59": [1.88, 8.89, 5.3], "N60": [8.19, 7.98, 7.05], "N61": [5.94, 7.04, 5.39], "N62": [6.19, 1.79, 6.59], "N63": [10.28, 0.98, 10.23], "N64": [6.8, 0.02, 8.61], "N65": [6.06, 4.54, 7.99], "N66": [1.33, 0.89, 7.56], "N67": [0.32, 3.02, 5.7], "N68": [9.24, 0.91, 7.22], "N69": [8.5, 4.9, 6.07], "N70": [7.76, 8.08, 10.09], "N71": [6.0, 5.39, 0.2], "N72": [1.4, 10.07, 10.19], "N73": [8.68, 7.36, 4.2], "N74": [1.93, 4.93, 4.28], "N75": [0.96, 4.72, 8.14], "N76": [0.52, 7.38, 3.55], "N77": [1.17, 9.91, 2.4], "N78": [2.24, 7.64, 8.94], "N79": [10.5, 3.85, 0.26], "N80": [7.4, 9.87, 4.85], "N81": [2.93, 1.44, 4.68], "N82": [0.0, 6.48, 6.11], "N83": [4.41, 6.22, 2.89], "N84": [2.27, 2.5, 10.09], "N85": [6.92, 4.95, 3.31], "N86": [10.84, 8.04, 0.34], "N87": [8.68, 2.14, 4.41], "N88": [3.38, 5.31, 9.24], "N89": [8.44, 2.71, 1.56], "N90": [4.63, 9.35, 6.15], "N91": [3.94, 3.73, 2.26], "N92": [9.92, 4.64, 3.47], "N93": [5.26, 7.59, 8.43], "N94": [9.4, 5.9, 8.72], "N95": [4.79, 4.11, 5.09], "N96": [5.9, 1.79, 3.42], "N97": [3.23, 3.27, 7.09], "N98": [8.01, 3.02, 8.94], "N99": [3.1, 6.41, 6.32], "N100": [10.26, 9.9, 5.0], "N101": [9.12, 10.03, 2.12], "N102": [0.51, 2.34, 2.6], "N103": [4.54, 9.26, 3.49], "N104": [6.39, 0.22, 1.23], "N105": [1.79, 5.93, 1.28], "N106": [6.67, 7.82, 2.07], "N107": [5.6, 2.51, 0.18], "N108": [10.71, 8.84, 7.85]}}, "gap_in_hse06_ev": 3.72, "gap_in_r2scan_ev": 2.96, "levels": [{"charges": "0/−1", "above_valence_edge_in_hse06_ev": 3.33, "below_conduction_edge_in_hse06_ev": 0.4, "above_valence_edge_in_r2scan_ev": 2.65}, {"charges": "−1/−2", "above_valence_edge_in_hse06_ev": 3.56, "below_conduction_edge_in_hse06_ev": 0.17, "above_valence_edge_in_r2scan_ev": 3.03}, {"charges": "0/−2", "above_valence_edge_in_hse06_ev": 3.44, "below_conduction_edge_in_hse06_ev": 0.28, "above_valence_edge_in_r2scan_ev": 2.84}], "vertical_levels": [{"from_charge": "−1", "to_charge": "0", "above_valence_edge_in_hse06_ev": 1.98, "below_conduction_edge_in_hse06_ev": 1.74}, {"from_charge": "−1", "to_charge": "−2", "above_valence_edge_in_hse06_ev": 4.58, "below_conduction_edge_in_hse06_ev": -0.85, "notes_on_hse06": ["Here it lies within the conduction band."]}, {"from_charge": "−2", "to_charge": "−1", "above_valence_edge_in_hse06_ev": 2.43, "below_conduction_edge_in_hse06_ev": 1.3}], "u_by_charge_in_hse06_ev": {"−1": 0.23}, "states_in_hse06": [{"charge": "0", "unpaired_electrons": 0, "lowest_of_the_charges_tried_at_fermi_levels": "below 3.33 eV", "unpaired_electrons_tried_in_either_method": [0], "starts": {"HSE06": 1, "r²SCAN": 2}, "largest_force_ev_per_angstrom": 0.013}, {"charge": "−1", "unpaired_electrons": 1, "carriers": "bound", "lowest_of_the_charges_tried_at_fermi_levels": "above 3.33 eV and below 3.56 eV", "correction_included_in_hse06_ev": 0.18, "atoms_with_most_spin": [{"atom": "Al29", "spin": 0.3, "bonds": "N at 1.89, N at 1.92, N at 1.92 Å"}, {"atom": "Al6", "spin": 0.16, "bonds": "N at 1.79, N at 1.81, N at 1.84 Å"}, {"atom": "Al12", "spin": 0.1, "bonds": "N at 1.85, N at 1.99, N at 2.00, N at 2.11 Å"}], "other_minima": [{"uncorrected_energy_over_this_in_hse06_ev": 0.9, "unpaired_electrons": 1}], "unpaired_electrons_tried_in_either_method": [1], "starts": {"HSE06": 6, "r²SCAN": 13}, "largest_force_ev_per_angstrom": 0.006, "relaxed_positions_of_atoms_that_moved_over_0.15_angstrom": {"Al6": [10.57, 4.64, 9.14], "Al29": [10.89, 4.42, 6.58], "N69": [8.22, 4.98, 5.95]}}, {"charge": "−2", "unpaired_electrons": 0, "carriers": "bound", "lowest_of_the_charges_tried_at_fermi_levels": "above 3.56 eV", "correction_included_in_hse06_ev": 0.74, "shortest_new_or_shortened_unbridged_contacts_between_the_films_cations": ["Al12–Al29 at 2.82 Å"], "trapped_pairs": [{"what": "a pair of electrons", "mainly_on": [{"atom": "Al29", "share": 0.23, "bonds": "N at 1.90, N at 1.94, N at 1.98, Al at 2.82 Å"}, {"atom": "Al12", "share": 0.13, "bonds": "N at 1.87, N at 2.05, N at 2.17, N at 2.17, Al at 2.82 Å"}, {"atom": "Al6", "share": 0.13, "bonds": "N at 1.81, N at 1.83, N at 1.85 Å"}]}], "unpaired_electrons_tried_in_either_method": [0], "starts": {"HSE06": 1, "r²SCAN": 19}, "largest_force_ev_per_angstrom": 0.014, "relaxed_positions_of_atoms_that_moved_over_0.15_angstrom": {"Al6": [10.51, 4.57, 9.04], "Al12": [8.22, 4.46, 7.67], "Al29": [10.84, 4.34, 6.64], "N69": [8.1, 5.0, 5.89]}}]}